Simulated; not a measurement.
{"formula": "C8H9I3O2Te", "space_group": "P-1", "property": "effective masses", "method": {"name": "r²SCAN+rVV10 without spin–orbit coupling or phonons, as the bare bands' conductivity masses, averaged over each edge's carriers at 300 K", "program": "The DFT code and BoltzTraP2 26.3.1", "known_error": "We have no test on crystals of molecules, whose masses depend strongly on the functional, and whose real carriers often hop as small polarons."}, "notes": ["A carrier's mass is the harmonic mean over directions.", "The distance to the next band is the least at one k-point, among the states within 0.1 eV of the edge.", "Spin–orbit coupling on its heavy atoms can change the masses markedly.", "Values are capped at 50 mₑ. A heavier mass is only rough, and the interpolation's noise can make it far too light.", "Coordinates of k are in the reciprocal axes of the conventional cell."], "caution": "The crystal's structure or ground state is in some doubt; see the notes after the results.", "structure": {"cell": {"a": 8.926, "b": 9.082, "c": 10.117, "alpha": 75.44, "beta": 78.84, "gamma": 61.56}, "sites": [["C", "2i", 0.0597, 0.1004, 0.1204], ["C", "2i", 0.0321, 0.31, 0.9185], ["C", "2i", 0.0772, 0.0636, 0.654], ["C", "2i", 0.097, 0.8928, 0.3335], ["C", "2i", 0.1133, 0.859, 0.8682], ["C", "2i", 0.1442, 0.6912, 0.5416], ["C", "2i", 0.1639, 0.9774, 0.2214], ["C", "2i", 0.1785, 0.9409, 0.7549], ["H", "2i", -0.0267, 0.2664, 0.8615], ["H", "2i", -0.067, 0.4119, 0.9699], ["H", "2i", 0.0439, 0.7844, 0.6], ["H", "2i", 0.0946, 0.6148, 0.5138], ["H", "2i", 0.1326, 0.1248, 0.5673], ["H", "2i", 0.1167, 0.3556, 0.8488], ["H", "2i", 0.1959, 0.7666, 0.946], ["H", "2i", 0.2531, 0.6091, 0.6019], ["H", "2i", 0.3138, 0.9072, 0.7449], ["O", "2i", 0.138, 0.172, 1.016], ["O", "2i", 0.2083, 0.7735, 0.422], ["Te", "2i", 0.4209, 0.9295, 0.1931], ["I", "2i", 0.2828, 0.2957, 0.2771], ["I", "2i", 0.4412, 0.2074, 0.5501], ["I", "2i", 0.5242, 0.6111, 0.1235]], "relaxed_in": "r²SCAN+rVV10", "starting_structure": "a measured one from the Crystallography Open Database"}, "values": {"electron_mass_mₑ": 1.7, "electron_masses_by_direction_mₑ": {"at 18° from c": 0.7, "at 15° from the normal to the ac plane": 3.6, "at 22° from a": 20}, "electron_density_of_states_mass_mₑ": 4.0, "effective_density_of_conduction_states_at_300_K_per_cm3": 2e+20, "conduction_bottom_at": "zone-boundary point k = (0.5, 0, 0.5)", "distance_to_the_next_conduction_band_eV": 0.09, "hole_mass_mₑ": 1.3, "hole_masses_by_direction_mₑ": {"at 6° from c": 0.48, "at 21° from b": 5.2, "at 4° from the normal to the bc plane": "over 50"}, "hole_density_of_states_mass_mₑ": 3.0, "effective_density_of_valence_states_at_300_K_per_cm3": 1.3e+20, "valence_top_at": "Γ", "distance_to_the_next_valence_band_eV": 0.11}, "ground_state": {"method": "r²SCAN+rVV10", "program": "dft", "energy_above_hull_meV_per_atom": 213, "magnetic_order": "none"}, "notes_on_the_results": {"notes": ["Holes, whose edge lies at Γ: 0.48 mₑ at 6° from c, 5.17 at 21° from b and 78 at 4° from the normal to the bc plane, with a harmonic mean of 1.32. Their density-of-states mass, with all bands and valleys, is 3.03 mₑ. At the edge's own wavevector, the next band lies 0.32 eV lower. Among the states within 0.1 eV of the edge, that vertical distance falls to about 0.11 eV.", "The interpolation failed our checks on a uniform k-mesh of 80 points, so these masses are from one of 245, with any finer points near the band edges.", "The remaining notes are on the crystal's structure and ground state.", "The crystal's relaxation moved far from the starting structure.", "In our tests on crystals of molecules, so narrow a gap in r²SCAN+rVV10 was typically 25 to 40% narrower than HSE06's, which may itself be too narrow."]}, "run_times": {"this_property": ["r²SCAN+rVV10 single point with band energies, 13 runs (46 atoms, 18 k-points): from 6 s (bands at 1 k-point) to 4.2 min (bands at 320 k-points) on 16 vCPUs, summing to 18 min.", "BoltzTraP2, band interpolation and Boltzmann transport (46 atoms, 8 bands, 760 irreducible k-points): 37 s on 4 vCPUs (AMD EPYC).", "BoltzTraP2, band interpolation and Boltzmann transport (46 atoms, 8 bands, 1,977 irreducible k-points): 2.1 min on 32 vCPUs (AMD EPYC).", "Together these used 5.9 vCPU-hours."]}}